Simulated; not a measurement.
{"reaction": "GeCl4(C2H4) → GeCl4 + C2H4", "what": "Loss of C2H4 from tetrachloro(ethylene)germanium as a neutral molecule, in the gas", "ligands": {"C2H4": "ethylene"}, "about": "Each species is calculated as one uncharged molecule in vacuum, in its lowest form found, whatever its form in a real solid, liquid or vapour. Molecules are chosen to fill series, and some have never been made.", "series": ["Loss of C2H4 from MCl4(C2H4) as a neutral molecule, in the gas", "Loss of L from GeCl4L as a neutral molecule, in the gas"], "method": {"program": "The DFT code, in Gaussian basis sets, with all electrons and scalar relativity (X2C).", "structures": "Shapes, conformers and spins were searched with the learned potential OrbMol-v2. The lowest few of each spin were then relaxed in PBE0-D3(BJ), which also gave the harmonic vibrations. That used x2c-TZVPPall on C and H, and the energies' basis on other atoms.", "energies": "Single points on those structures, each with a search for lower electronic states, in x2c-TZVPPall (quadruple zeta from K on) with added diffuse functions, and with no counterpoise correction. Open shells are unrestricted, and so is a singlet where that lowers it. Each species has the spin that is lowest in ωB97M-V, which is the main method. ωB97M(2) is a double hybrid.", "CCSD(T)": "On restricted Hartree–Fock orbitals, in x2c-TZVPPall, plus MP2's change on going to x2c-QZVPPall with added diffuse functions. Hf to Hg instead have cc-pwCVTZ-PP and cc-pwCVQZ-PP, with core potentials. The valence is correlated, with any shells just under it, and the rest is frozen. It isn't extrapolated to a complete basis.", "thermal_terms": "An ideal gas at 1 bar, of rigid rotors with PBE0-D3(BJ)'s unscaled harmonic vibrations. The entropy of modes under about 100 cm⁻¹ is damped by Grimme's formula. Only one conformer counts, so entropies and free energies of floppy molecules are rough. All the methods share these terms, and the spin–orbit shift.", "charges_and_bond_orders": "Intrinsic charges and spin populations come from the DFT code's own form of intrinsic atomic orbitals, and bond orders are Wiberg–Mayer indices in similar orbitals.", "spin_orbit_coupling": "Only degenerate radicals' first-order lowering is counted, from their PBE0 orbitals, or for a free atom from the DFT code's built-in PBE atom."}, "check_against_measurements": "This reaction counts as unchecked, as the check had too few cases like it. On 25 measured binding enthalpies of neutral ligands (mostly CO on transition metals, and amines and ethers on group 13), ωB97M-V is off by a mean of 13 kJ/mol (12%), and misses the marks that were set beforehand.", "check_of_the_search": "Of 139 random reactions that were searched again, with 2.5 times the effort and other random starts, 0 of 263 species and 2 of 32 saddles came out over 4 kJ/mol lower. The largest fall in a barrier was 41 kJ/mol (13%). The reaction enthalpies moved by a mean of 0.1 kJ/mol (0.04%). That leaves out 1 whose repeat hadn't ended.", "products_less_reactants": {"enthalpy_at_298_K_kJ_per_mol": {"ωB97M-V": 5.4, "PBE0-D3(BJ)": 5.8, "r²SCAN-D4": 4.5, "ωB97M(2)": 4.2, "CCSD(T)": 4.8}, "agreement": "The 5 values agree on its sign. They span 2 kJ/mol, or 29% of ωB97M-V's.", "its_parts_kJ_per_mol": {"ωB97M-V electronic energy": 10.5, "spin–orbit shift": 0.0, "PBE0-D3(BJ) zero-point energy": -2.3, "heating to 298 K": -2.8}, "PBE0-D3(BJ)_entropy_at_298_K_J_per_mol_K": 100, "ωB97M-V_Gibbs_energy_at_1_bar_kJ_per_mol": {"298 K": -25, "500 K": -49, "700 K": -74}, "D3(BJ)_dispersion's_part_of_PBE0's_value_kJ_per_mol": 10.5}, "the_broken_bond_in_PBE0-D3(BJ)": {"ligand": "C2H4", "binds": "not bonded to the centre", "distances_Å": {"Ge–C": [3.985, 3.991]}, "sum_of_those_bonds'_orders": 0.0, "ligand's_intrinsic_charge_e": 0.0, "ligand's_Bader_charge_e": 0.01, "electronic_energy_to_part_the_unrelaxed_fragments_kJ_per_mol": 11, "their_relaxation_afterwards_kJ_per_mol": {"the rest": 0, "the ligand": 0}}, "ceilings_on_the_rate": {"method": "A rough ceiling, as no path was searched: the equilibrium constant, times the rate at which the two products would rejoin if every collision of hard spheres 5 Å across did so, and at most kT/h. A barrier to rejoining, a change of spin or the need to line up makes the real rate lower, perhaps by powers of ten. It's the forward rate alone, in the high-pressure limit, so a small molecule at a reactor's pressure can be far slower, and a surface far faster. The rates aren't checked against measurements, and an error of 10 kJ/mol changes one 8-fold at 300 °C. The methods share their entropies, whose error can be tenfold too, and isn't in the spread.", "200 °C": "In every method it's at the cap that kT/h sets, 10^13.0 per s, so the energies don't limit it.", "300 °C": "In every method it's at the cap that kT/h sets, 10^13.1 per s, so the energies don't limit it.", "400 °C": "In every method it's at the cap that kT/h sets, 10^13.1 per s, so the energies don't limit it."}, "species": [{"species": "GeCl4(C2H4)", "name": "tetrachloro(ethylene)germanium", "formula": "C2H4Cl4Ge", "spin": "singlet", "starts_relaxed": {"by the learned potential": 48, "by DFT, until clearly higher": 3}, "in_PBE0-D3(BJ)": {"bonds_to_the_centre": [{"ligand": "Cl", "count": 4, "distances_Å": {"Ge–Cl": 2.112}, "bond_order": 0.9, "relaxed_force_constant_N_per_m": 274, "ligand's_intrinsic_charge_e": -0.25}, {"ligand": "C2H4", "count": 1, "binds": "not bonded to the centre", "distances_Å": {"Ge–C": [3.985, 3.991]}, "sum_of_those_bonds'_orders": 0.0, "ligand's_intrinsic_charge_e": 0.0}], "angles_degrees": {"Cl–Ge–Cl": [108, 109, 110]}, "centre's_charge_e": {"intrinsic": 1.03, "Bader": 1.99}, "dipole_moment_D": 0.29, "highest_filled_level_eV": -7.93, "orbital_gap_eV": 5.46, "zero_point_energy_kJ_per_mol": 151.5, "entropy_at_298_K_J_per_mol_K": 467, "strongest_harmonic_infrared_bands_[cm⁻¹,km/mol]": [[168, 23], [454, 239], [983, 129], [1466, 10], [3252, 12]], "atoms_Å": "Ge 0.000 0.000 0.000; Cl 1.885 -0.843 -0.441; Cl 0.241 1.843 1.007; Cl -1.141 -1.331 1.178; Cl -1.028 0.356 -1.815; C 1.330 -0.557 3.716; C 2.485 -0.357 3.103; H 1.045 -1.533 4.089; H 0.619 0.248 3.864; H 2.767 0.619 2.724; H 3.194 -1.163 2.949"}}, {"species": "GeCl4", "name": "germanium tetrachloride", "formula": "Cl4Ge", "spin": "singlet", "starts_relaxed": {"by the learned potential": 16, "by DFT, until clearly higher": 3}, "in_PBE0-D3(BJ)": {"bonds_to_the_centre": [{"ligand": "Cl", "count": 4, "distances_Å": {"Ge–Cl": 2.113}, "bond_order": 0.9, "relaxed_force_constant_N_per_m": 276, "ligand's_intrinsic_charge_e": -0.26}], "angles_degrees": {"Cl–Ge–Cl": [109, 110]}, "centre's_charge_e": {"intrinsic": 1.03, "Bader": 1.99}, "dipole_moment_D": 0.0, "highest_filled_level_eV": -9.67, "orbital_gap_eV": 7.15, "zero_point_energy_kJ_per_mol": 15.0, "entropy_at_298_K_J_per_mol_K": 348, "strongest_harmonic_infrared_bands_[cm⁻¹,km/mol]": [[167, 23], [456, 248]], "atoms_Å": "Ge 0.000 0.000 0.000; Cl -0.201 1.581 -1.387; Cl -1.105 0.449 1.744; Cl 2.038 -0.244 0.501; Cl -0.732 -1.786 -0.858"}}, {"species": "C2H4", "name": "ethylene", "formula": "C2H4", "smiles": "C=C", "spin": "singlet"}], "notes_on_the_results": {"remarks": ["In the lowest form found, C2H4 is only loosely held, over 1.3 times the sum of the covalent radii from the centre."]}, "run_times": ["search over shapes, conformers and spins, with the learned potential OrbMol-v2, 3 runs (5 to 11 atoms): 14 to 108 s each on 4 vCPUs (AMD EPYC).", "PBE0-D3(BJ) relaxations and vibrations, in the DFT code (11 atoms): 172 s on 8 vCPUs (AMD EPYC).", "single points in four functionals, with PBE0's charges and bond orders, in the DFT code (11 atoms): 110 s on 8 vCPUs (AMD EPYC).", "PBE0-D3(BJ) relaxations and vibrations, in the DFT code, 2 runs (5 to 6 atoms): 10 to 120 s each on 4 vCPUs (AMD EPYC).", "single points in four functionals, with PBE0's charges and bond orders, in the DFT code, 2 runs (5 to 6 atoms): 17 to 26 s each on 4 vCPUs (AMD EPYC).", "CCSD(T) in a triple-zeta basis, and MP2 in a quadruple-zeta one, in the DFT code (11 atoms): 134 s on 16 vCPUs (AMD EPYC).", "CCSD(T) in a triple-zeta basis, and MP2 in a quadruple-zeta one, in the DFT code (5 atoms): 21 s on 8 vCPUs (AMD EPYC).", "CCSD(T) in a triple-zeta basis, and MP2 in a quadruple-zeta one, in the DFT code (6 atoms): 5 s on 4 vCPUs (AMD EPYC).", "PBE0-D3(BJ) single points of the two unrelaxed fragments, in the DFT code (5 atoms): 10 s on 4 vCPUs (AMD EPYC)."]}